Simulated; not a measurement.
{"material": "amorphous SiO₂/largely crystalline HfO₂ with an oxide layer of 75% Be and 25% Sc", "family": "dipole layers between amorphous silica and largely crystalline hafnia", "design": {"dopant": "Sc", "codopant": "Be", "share": 75}, "added_cations_1e14_per_cm2": {"Be": 5.44, "Sc": 1.81}, "method": "Learned potentials made this structure. NEP89 quenched the two films, and PET-MAD relaxed them, and then, with every mass set to 25 u, melted the middle of the stack at 5000 K, held it at 3200 K for 4.5 ps, cooled it to 1400 K in 9 ps and then to 100 K, and relaxed it. r²SCAN at 500 eV (PAW, Γ point, dipole correction) then relaxed it for up to 12 steps, towards 0.12 eV/Å. Atoms tagged 0 stayed where the potentials put them, and those tagged 2 moved as one body. The undoped stacks' and crystalline oxides' values were calculated beforehand in the DFT code, with the same PAW files. A threshold shift is the vacuum step of a blank, which is the same stack with a layer of HfO₂, less this stack's.", "check_against_measurements": "This method missed its check: for six elements, differences between mean shifts were 0.32 V off, where 0.25 was allowed and predicting no change gives 0.44. That supports a large change's direction, and not its size. The other quantities are unchecked. No measured shift was compared for Be. Measured with Sc alone, in other stacks: −0.05 V for a whole film of its oxide, with fixed charge taken out (Adachi et al., ECS Transactions 11(4), 157, 2007).", "limits": "There is no silicon channel, gate metal or fixed charge, and the layer was put at the interface by hand. The potentials have no explicit long-range electrostatics. PET-MAD's energies favour large dipoles more than r²SCAN's do, so it probably exaggerates differences between layers. The slab's free faces can set its gap. The melt's height is fixed by an assumed volume for each oxide, which the added thickness mostly repeats.", "note": "This is one small glass. Its step scatters from glass to glass by 0.6 to 1.2 V, depending on the layer, so only the mean of many is a prediction. A state's shares are as the DFT code divides it among the atoms, and another division would give other shares.", "zero_of_the_shifts": "The blank only adds HfO₂ to HfO₂, which should shift nothing, yet its vacuum step lies 0.26 ± 0.05 V from that of the stack with no layer, for an unknown cause. So the zero of these shifts is unsure by about that much, and those from the blank were mostly more negative than the measured ones.", "threshold_shift_of_all_cells_V": {"mean": 0.051, "standard_error": 0.065, "cells": 128, "mean_from_the_stack_with_no_layer": 0.316}, "r2SCAN": {"vacuum_step_hafnia_less_silica_eV": -0.534, "slab_gap_eV": 4.077, "highest_filled_state_shares": {"Si": 0.0, "O": 0.91, "Hf": 0.01, "Be": 0.08, "Sc": 0.0}, "lowest_empty_state_shares": {"Si": 0.0, "O": 0.4, "Hf": 0.58, "Be": 0.0, "Sc": 0.02}, "threshold_shift_V": -0.707, "largest_force_left_eV_per_angstrom": 0.05, "dopants": {"Be": {"effective_coordination_number": 3.09, "oxygen_bond_angstrom": 1.588, "share_of_its_oxygens_on_Si": 0.38, "share_of_its_oxygens_on_Hf": 0.75}, "Sc": {"effective_coordination_number": 5.4, "oxygen_bond_angstrom": 2.094, "share_of_its_oxygens_on_Si": 0.33, "share_of_its_oxygens_on_Hf": 0.83}}, "Si_O_Si_bridges": 44, "oxygens_on_one_Si": 8, "O_O_bonds": 0}, "structure_from_the_learned_potentials": {"cell_angstrom": [10.5, 10.5, 28.0], "elements": "Si Si O O O O Si Si O Si Si Si O O Si O O O O O Si Si Si O Si Si O O Si Si O Si O O O O O Si Si O O O O O O O O O O O Si O Si O O O Si O O O Si O O O O O O O O Si Si O O O O O Hf Hf Hf O O O Hf O O O O O Hf O Hf O Hf O O O O Hf O O Hf O Hf Hf Hf O O Hf Hf O Hf O O O O O Hf O O O O O Hf Hf Hf O Hf O Hf O O O O O O Hf O O O O O Hf O Hf Be O Be O O Sc Be O Be O O Be O Sc O Be O", "tags": "11101110100010000010101010011111000100001110011001001010010111100110010111211111121212222121212112221222111211222212111221212112221111222222112111111111111111111", "positions_angstrom": [[1.396, 0.065, 12.328], [7.96, 1.15, 9.217], [1.853, 5.694, 9.607], [2.651, 1.291, 7.293], [2.12, 1.513, 12.821], [6.279, 8.953, 12.865], [3.012, 8.104, 12.507], [8.625, 1.405, 6.184], [5.356, 6.813, 11.467], [2.862, 2.906, 7.224], [1.826, 6.92, 8.576], [10.411, 3.842, 6.134], [0.985, 6.356, 14.723], [6.499, 3.457, 7.457], [7.624, 4.631, 7.501], [4.256, 3.054, 6.302], [7.015, 5.874, 6.677], [8.949, 10.359, 5.761], [4.057, 8.0, 13.714], [7.37, 8.236, 5.635], [8.925, 2.22, 11.78], [3.783, 0.12, 7.331], [2.655, 4.355, 10.013], [3.461, 9.398, 6.3], [6.653, 7.76, 11.819], [7.291, 8.768, 8.842], [8.755, 1.414, 7.827], [5.754, 4.673, 12.928], [9.34, 0.49, 14.065], [7.207, 3.849, 10.098], [10.36, 2.714, 12.244], [2.066, 5.673, 13.692], [2.096, 7.242, 5.43], [6.136, 8.044, 7.952], [7.091, 1.838, 5.698], [8.351, 1.566, 13.177], [9.135, 4.276, 7.047], [0.604, 6.722, 5.918], [6.324, 7.329, 6.488], [3.176, 3.6, 8.682], [1.765, 3.228, 10.74], [10.388, 0.123, 12.868], [6.958, 2.347, 9.575], [7.843, 4.937, 9.065], [9.776, 2.42, 5.552], [7.326, 8.15, 10.358], [1.606, 8.365, 9.282], [1.421, 3.504, 6.717], [3.222, 7.095, 7.753], [8.1, 3.602, 11.457], [3.409, 7.758, 6.275], [8.639, 8.682, 7.882], [5.106, 5.226, 11.557], [4.869, 7.239, 5.766], [3.527, 8.624, 11.057], [10.0, 7.893, 5.653], [8.78, 8.806, 6.234], [1.752, 0.007, 10.729], [7.026, 10.352, 9.089], [5.781, 4.463, 10.336], [1.425, 2.944, 12.273], [2.185, 6.707, 12.456], [1.665, 4.152, 13.302], [5.224, 0.85, 7.106], [3.758, 9.966, 8.792], [1.984, 9.252, 13.009], [3.582, 4.854, 11.239], [0.204, 5.249, 5.297], [0.657, 6.54, 7.535], [2.684, 9.416, 9.908], [5.748, 2.313, 6.585], [8.969, 1.196, 10.518], [9.277, 5.404, 17.684], [1.399, 2.227, 18.908], [7.913, 2.568, 22.698], [4.267, 2.439, 15.598], [7.437, 5.232, 14.092], [0.343, 1.999, 17.126], [2.445, 7.863, 18.152], [0.491, 7.63, 17.687], [8.785, 6.619, 15.094], [2.663, 6.073, 22.691], [5.999, 9.367, 17.36], [10.354, 2.571, 22.64], [8.501, 9.794, 14.638], [7.915, 6.067, 22.693], [2.656, 9.572, 22.695], [10.308, 7.824, 20.684], [9.059, 7.82, 22.27], [7.73, 8.457, 16.803], [6.472, 9.568, 21.17], [4.107, 3.052, 18.198], [9.06, 0.817, 22.272], [9.192, 2.659, 18.176], [7.585, 4.315, 20.881], [3.396, 5.447, 14.565], [5.594, 8.878, 15.39], [3.806, 0.819, 22.27], [5.058, 0.818, 20.686], [7.588, 0.816, 20.884], [5.785, 2.39, 16.971], [5.059, 7.817, 20.684], [3.806, 7.821, 22.267], [3.809, 4.32, 22.272], [8.156, 0.924, 18.729], [4.59, 7.926, 17.639], [1.03, 3.798, 16.352], [1.223, 6.073, 21.164], [4.44, 7.049, 15.649], [2.744, 6.088, 19.052], [6.473, 6.067, 21.169], [7.586, 7.819, 20.882], [5.058, 4.318, 20.687], [10.31, 0.819, 20.685], [6.905, 9.787, 19.099], [10.355, 6.072, 22.638], [10.06, 5.334, 15.911], [6.819, 4.04, 16.984], [9.827, 0.142, 17.763], [2.336, 7.823, 20.876], [2.338, 0.822, 20.879], [2.26, 9.7, 18.948], [6.472, 2.565, 21.17], [4.408, 5.028, 18.797], [1.22, 9.572, 21.165], [7.096, 0.843, 17.003], [3.003, 1.046, 18.613], [10.35, 9.572, 22.64], [1.223, 2.571, 21.167], [2.661, 2.572, 22.696], [4.202, 5.344, 16.846], [2.595, 7.836, 16.119], [6.34, 5.7, 19.059], [6.745, 2.485, 19.064], [5.097, 9.568, 22.638], [9.06, 4.316, 22.268], [5.103, 2.568, 22.644], [5.105, 6.072, 22.644], [7.908, 9.568, 22.703], [2.337, 4.321, 20.881], [2.204, 1.148, 16.696], [7.907, 4.36, 18.559], [10.309, 4.317, 20.682], [9.701, 8.87, 16.836], [1.311, 7.878, 15.29], [7.646, 6.811, 12.729], [3.687, 0.861, 15.818], [0.348, 9.008, 15.316], [6.862, 3.146, 14.522], [7.415, 8.157, 14.646], [5.696, 3.133, 13.45], [4.542, 0.448, 17.273], [4.942, 9.374, 14.023], [4.72, 2.3, 12.741], [9.111, 4.099, 14.672], [3.877, 1.325, 13.382], [9.682, 1.595, 15.238], [3.074, 3.926, 16.036], [4.037, 0.176, 14.378], [8.401, 2.688, 14.589], [6.226, 6.345, 15.107]]}, "structure_after_r2SCAN": {"cell_angstrom": [10.5, 10.5, 28.0], "elements": "Si Si O O O O Si Si O Si Si Si O O Si O O O O O Si Si Si O Si Si O O Si Si O Si O O O O O Si Si O O O O O O O O O O O Si O Si O O O Si O O O Si O O O O O O O O Si Si O O O O O Hf Hf Hf O O O Hf O O O O O Hf O Hf O Hf O O O O Hf O O Hf O Hf Hf Hf O O Hf Hf O Hf O O O O O Hf O O O O O Hf Hf Hf O Hf O Hf O O O O O O Hf O O O O O Hf O Hf Be O Be O O Sc Be O Be O O Be O Sc O Be O", "tags": "11101110100010000010101010011111000100001110011001001010010111100110010111211111121212222121212112221222111211222212111221212112221111222222112111111111111111111", "positions_angstrom": [[1.432, 0.145, 12.27], [7.954, 1.153, 9.214], [1.904, 5.718, 9.619], [2.651, 1.291, 7.293], [2.112, 1.613, 12.75], [6.318, 8.939, 12.776], [3.018, 8.155, 12.435], [8.625, 1.405, 6.184], [5.325, 6.759, 11.482], [2.862, 2.906, 7.224], [1.826, 6.92, 8.576], [10.411, 3.842, 6.134], [0.982, 6.523, 14.632], [6.499, 3.457, 7.457], [7.624, 4.631, 7.501], [4.256, 3.054, 6.302], [7.015, 5.874, 6.677], [8.949, 10.359, 5.761], [4.087, 8.063, 13.611], [7.37, 8.236, 5.635], [8.894, 2.21, 11.765], [3.783, 0.12, 7.331], [2.649, 4.348, 10.017], [3.461, 9.398, 6.3], [6.647, 7.698, 11.776], [7.291, 8.768, 8.842], [8.755, 1.414, 7.827], [5.764, 4.602, 12.963], [9.394, 0.494, 13.999], [7.192, 3.844, 10.09], [10.3, 2.758, 12.252], [2.033, 5.766, 13.621], [2.096, 7.242, 5.43], [6.136, 8.044, 7.952], [7.091, 1.838, 5.698], [8.333, 1.521, 13.135], [9.135, 4.276, 7.047], [0.604, 6.722, 5.918], [6.324, 7.329, 6.488], [3.176, 3.6, 8.682], [1.655, 3.282, 10.691], [10.408, 0.164, 12.766], [6.945, 2.348, 9.547], [7.843, 4.937, 9.065], [9.776, 2.42, 5.552], [7.326, 8.095, 10.324], [1.588, 8.378, 9.254], [1.421, 3.504, 6.717], [3.222, 7.095, 7.753], [8.063, 3.587, 11.45], [3.409, 7.758, 6.275], [8.639, 8.682, 7.882], [5.097, 5.166, 11.593], [4.869, 7.239, 5.766], [3.547, 8.647, 10.99], [10.0, 7.893, 5.653], [8.78, 8.806, 6.234], [1.766, 0.056, 10.669], [7.026, 10.352, 9.089], [5.772, 4.464, 10.334], [1.355, 3.018, 12.24], [2.192, 6.766, 12.362], [1.565, 4.262, 13.234], [5.224, 0.85, 7.106], [3.758, 9.966, 8.792], [2.021, 9.327, 12.939], [3.576, 4.749, 11.283], [0.204, 5.249, 5.297], [0.657, 6.54, 7.535], [2.667, 9.432, 9.877], [5.748, 2.313, 6.585], [8.976, 1.206, 10.491], [9.366, 5.58, 17.604], [1.48, 2.41, 18.737], [7.96, 2.766, 22.506], [4.311, 2.562, 15.309], [7.419, 5.243, 14.137], [0.393, 2.13, 17.01], [2.467, 8.056, 18.004], [0.517, 7.805, 17.475], [8.777, 6.66, 14.994], [2.711, 6.271, 22.5], [6.022, 9.492, 17.214], [10.402, 2.769, 22.449], [8.55, 9.819, 14.622], [7.962, 6.265, 22.501], [2.704, 9.77, 22.504], [10.356, 8.022, 20.492], [9.107, 8.018, 22.079], [7.734, 8.538, 16.705], [6.52, 9.766, 20.979], [4.15, 3.242, 17.929], [9.108, 1.015, 22.081], [9.237, 2.832, 17.988], [7.633, 4.513, 20.689], [3.367, 5.525, 14.469], [5.631, 8.976, 15.268], [3.854, 1.017, 22.079], [5.106, 1.016, 20.494], [7.635, 1.014, 20.693], [5.924, 2.563, 16.616], [5.107, 8.015, 20.492], [3.854, 8.019, 22.076], [3.857, 4.518, 22.081], [8.174, 1.115, 18.55], [4.598, 8.067, 17.52], [1.048, 3.928, 16.219], [1.271, 6.271, 20.973], [4.426, 7.16, 15.529], [2.763, 6.264, 18.868], [6.52, 6.265, 20.978], [7.634, 8.017, 20.691], [5.106, 4.516, 20.496], [10.358, 1.017, 20.493], [6.934, 9.979, 18.925], [10.403, 6.27, 22.446], [10.111, 5.447, 15.83], [6.914, 4.266, 16.76], [9.858, 0.294, 17.634], [2.384, 8.021, 20.685], [2.386, 1.02, 20.688], [2.312, 9.911, 18.756], [6.52, 2.763, 20.979], [4.444, 5.216, 18.619], [1.268, 9.77, 20.974], [7.175, 0.995, 16.8], [3.107, 1.245, 18.446], [10.398, 9.77, 22.448], [1.271, 2.769, 20.976], [2.709, 2.77, 22.505], [4.236, 5.465, 16.686], [2.624, 8.01, 15.977], [6.376, 5.886, 18.867], [6.798, 2.69, 18.853], [5.145, 9.766, 22.446], [9.108, 4.514, 22.076], [5.151, 2.766, 22.453], [5.153, 6.27, 22.452], [7.956, 9.766, 22.512], [2.385, 4.519, 20.689], [2.294, 1.369, 16.521], [7.94, 4.547, 18.388], [10.357, 4.515, 20.491], [9.693, 9.047, 16.67], [1.312, 8.054, 15.2], [7.63, 6.738, 12.676], [3.736, 0.994, 15.668], [0.411, 9.244, 15.192], [6.862, 3.008, 14.587], [7.421, 8.185, 14.552], [5.76, 3.037, 13.417], [4.618, 0.63, 17.086], [4.98, 9.426, 13.907], [4.972, 2.166, 12.537], [9.089, 4.127, 14.704], [4.053, 1.367, 13.293], [9.738, 1.646, 15.126], [3.099, 3.96, 15.992], [4.071, 0.223, 14.27], [8.47, 2.683, 14.6], [6.218, 6.453, 15.026]]}, "run_times": ["melt and quench of 2 cells with the learned potential PET-MAD, 64 runs (161 atoms): 1,920 to 4,810 s each on 4 vCPUs (AMD EPYC, Intel Xeon).", "r²SCAN relaxation, 128 runs (161 atoms): 111 to 1,269 s each on 16 vCPUs (AMD EPYC, Intel Xeon).", "HSE06 single point, 4 runs (161 atoms): 605 to 812 s each on 16 vCPUs (AMD EPYC, Intel Xeon)."]}